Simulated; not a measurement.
{"formula": "HI2", "space_group": "C2/m", "property": "optical response and colour of a metal", "method": {"name": "r²SCAN+rVV10", "program": "dft", "known_error": "In our tests on 21 metals, its reflectance near 633 nm missed the measured one by 4 percentage points in the median, but by 19 to 28 in copper, TiN and AuAl₂, and in an earlier test by 38 in VN."}, "notes": ["The spectrum is that of independent particles, without local fields or spin–orbit coupling. The free electrons' damping isn't calculated, but taken as 0.1 eV. The transitions between bands are smeared by 0.1 eV, and their lifetimes, which would smooth peaks and dips, are left out.", "A reflectance is a flat surface's at normal incidence, and the colour is that of its mirror reflection in daylight. They and ε are means over polarisations. The film is free-standing and has that mean ε, and the sunlight is AM1.5G. The sphere is far smaller than the wavelength, and a value for a range is a mean over photon energy. The dip is the lowest clear local minimum from 390 to 750 nm, and its place is only rough.", "The lowest plasmon is taken as the first energy at which ε₁ rises through zero with an ε₂ under 2, or under 5 if that zero is sharp. The strongest peak of energy loss can lie far higher."], "caution": "Some of these results are doubtful; see the notes after them.", "values": {"unscreened_plasma_energy_of_free_electrons_eV": 2.06, "least_unscreened_plasma_energy_over_polarisations_eV": 0.11, "polarisation_of_plasmon_and_onset": "in the direction in which the crystal conducts best", "lowest_plasmon_eV": 2.26, "interband_onset_eV": null, "width_of_clear_window_above_plasmon_eV": 0.0, "reflectance_percent": {"450 nm": 16, "550 nm": 12, "633 nm": 28, "650 nm": 30}, "permittivity_at_633_nm": {"ε1": 0.5, "ε2": 0.91}, "dip_in_reflectance": {"wavelength_nm": 530, "reflectance_percent": 9}, "interband_ε2": {"0.5 eV": 54, "0.75 eV": 7.8, "1 eV": 2.4, "1.25 eV": 1.2, "1.5 eV": 1.0, "2 eV": 0.82, "3 eV": 4.7, "5 eV": 0.14}, "colour_CIELAB": {"L*": 47, "a*": 25, "b*": 1, "C*": 25}, "sunlight_absorbed_by_an_opaque_piece_percent": 72, "daylight_through_a_10_nm_film_percent": 90, "width_of_hyperbolic_range_eV": 2.14, "absorption_of_a_small_sphere_in_water_um2_per_um3": {"400 to 700 nm": 11, "700 to 1350 nm": 1.8}, "mean_interband_ε2_from_800_to_2500_nm": 7.7}, "structure": {"cell": {"a": 5.594, "b": 11.396, "c": 6.897, "beta": 92.94}, "sites": [["H", "4i", 0.0495, 0, 1.0382], ["I", "4g", 0, 0.2873, 0], ["I", "4i", 0.2465, 0, 0.445]], "relaxed_in": "r²SCAN+rVV10", "starting_structure": "a calculated one from the Alexandria database"}, "ground_state": {"method": "r²SCAN+rVV10", "program": "dft", "energy_above_hull_meV_per_atom": 83, "magnetic_order": "none"}, "notes_on_the_results": {"notes": ["The free electrons' plasma energy is 2.06 eV (3.6 along a, 0.1 along b and 0.1 perpendicular to the ab plane). The plasmon is given for light polarised in the direction in which the crystal conducts best. With the transitions between bands, the lowest plasmon lies at 2.26 eV, where that polarisation's ε₁ rises through zero and ε₂, with the free electrons' part, is 2.0.", "Up to 8 eV, the mean ε₂ of the transitions between bands has a local peak of 8.5 at 3.5 eV. For light polarised in the direction in which the crystal conducts best, the ε₂ of the transitions between bands is already over 1 at 0.3 eV, the lowest energy that is looked at, so no onset is given. But it falls under 1 higher up. Counting only energies below 5 eV, it stays there longest from 4.35 eV, and that stretch ends at 6.74 eV. It is over 1 at the plasmon, so no clear window, in which it would stay under 1, opens there.", "At 633 nm, by axis, ε is −4.6 + 2.4i along a, 3.0 + 0.14i along b and 3.1 + 0.21i perpendicular to the ab plane. Depending on the polarisation, the reflectance runs from 7 to 70%, a contrast of 63 points.", "Between 0.5 and 5 eV, a small sphere of it in water absorbs with its most prominent peak at 4.85 eV, where its cross-section for each volume is 925 μm² per μm³ and ε is −3.5 + 0.19i for the polarisation that absorbs most. The sphere's plasmon needs ε₁ near −3.5 and a small ε₂.", "From 3.72 eV to 5.86 eV the crystal is hyperbolic: ε₁ is negative for one polarisation and positive for another, and in both larger in size than ε₂. The loss matters least at 5.36 eV, where ε is −1.5 + 0.03i along a and 3.9 + 0.15i perpendicular to the ab plane. Its lower end is set by the negative ε₁, and just beyond it ε is −16 + 16i along a. Its upper end is set by the negative ε₁, and just beyond it ε is −0.04 + 0.05i along a. The next widest such range is from 0.50 to 2.12 eV.", "Local fields would change ε most for light polarised perpendicular to its chains. Its free electrons move almost only along one direction. Such a metal often opens a gap by a Peierls distortion, which needs a larger cell or less symmetry than the relaxation allows.", "The remaining notes are on the crystal's structure and ground state.", "The crystal's relaxation moved far from the starting structure.", "The ground state's bands, in r²SCAN+rVV10, touch or overlap only slightly, and that functional can close a real gap."]}, "run_times": {"this_property": ["r²SCAN+rVV10 single point with independent-particle optics (6 atoms, 160 k-points, 80-point k-mesh for the optics, 94 bands, k·p interpolation between the k-points): 45 s on 4 vCPUs (AMD EPYC)."]}}